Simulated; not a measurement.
{"formula": "Ca3(BO3)As", "space_group": "P6_3/mmc", "property": "Seebeck coefficient against doping and temperature", "of": {"carriers": "holes"}, "method": {"name": "Boltzmann equation at a constant relaxation time, on HSE06's bands with spin–orbit coupling, as our own script fitted them to its levels and r²SCAN's", "program": "The DFT code and BoltzTraP2 26.3.1", "known_error": "In our only tests with gaps over 1 eV in r²SCAN, on three oxides and TiCoSb, whose gaps reach 2.2 eV, it fell short of all 14 measured coefficients, typically by a third. Our checks add no k-points between the lines that a note describes, so a value can occasionally be off by several times what they show, above all where many bands cross near an edge, as in a supercell."}, "notes": ["Each mass is that of one parabolic band with as many holes and the same conductivity or Seebeck coefficient.", "The values without an axis are for grains of all orientations side by side.", "While one sign of carrier conducts, the coefficient depends on how the relaxation time changes with energy, and not on its length. The second set of values has scattering in proportion to the density of states, which in doped crystals missed measurements by more, nearly always falling short, and sometimes had the wrong sign.", "Doping only moves the Fermi level in the static crystal's bands, which is crude at 10²¹ per cm³. Phonon drag and polarons are left out, and whether the crystal can be so doped or so heated isn't calculated.", "The remaining notes are on the crystal's structure and ground state.", "The gap in r²SCAN is typically 20 to 30% too narrow, by our tests."], "caution": "Some of these results are doubtful; see the notes after them.", "structure": {"cell": {"a": 5.072, "c": 12.116}, "sites": [["Ca", "2b", 0, 0, 0.25], ["Ca", "4f", "1/3", "2/3", 0.6057], ["B", "2c", "1/3", "2/3", 0.25], ["As", "2a", 0, 0, 0], ["O", "6h", 0.4891, 0.9782, 0.25]], "relaxed_in": "r²SCAN", "starting_structure": "a calculated one, made by putting other elements into a structure from the Materials Project or the Crystallography Open Database and relaxing it with the learned potential PET-OMat"}, "values": {"net_doping_per_cm3": [1e+18, 1e+19, 1e+20, 1e+21], "seebeck_coefficient_microvolt_per_K": {"300 K": [552, 360, 201, 115], "600 K": [742, 544, 354, 197], "900 K": [825, 627, 430, 246]}, "seebeck_coefficient_with_scattering_by_density_of_states_microvolt_per_K": {"300 K": [437, 242, 78, 29], "600 K": [586, 388, 202, 81], "900 K": [688, 491, 298, 146]}, "seebeck_coefficient_by_axis_microvolt_per_K": {"a": {"300 K": [535, 342, 185, 101], "600 K": [716, 519, 330, 177], "900 K": [806, 608, 412, 232]}, "c": {"300 K": [606, 411, 240, 138], "600 K": [785, 587, 394, 222], "900 K": [850, 652, 454, 263]}}, "conductivity_over_relaxation_time_1e18_per_ohm_m_s": {"300 K": [0.015, 0.15, 1.3, 10], "600 K": [0.011, 0.11, 1.0, 9.4], "900 K": [0.0093, 0.093, 0.92, 8.8]}, "conductivity_over_relaxation_time_by_axis_1e18_per_ohm_m_s": {"a": {"300 K": [0.017, 0.17, 1.3, 9.2], "600 K": [0.01, 0.1, 0.96, 7.9], "900 K": [0.0079, 0.079, 0.78, 7.1]}, "c": {"300 K": [0.011, 0.11, 1.1, 11], "600 K": [0.012, 0.12, 1.2, 12], "900 K": [0.012, 0.12, 1.2, 12]}}, "fermi_level_below_the_valence_band_top_eV": {"300 K": [-0.1, -0.04, 0.03, 0.14], "600 K": [-0.28, -0.16, -0.04, 0.1], "900 K": [-0.5, -0.32, -0.14, 0.05]}, "conductivity_mass_in_electron_masses": {"300 K": [1.8, 1.9, 2.2, 2.8], "600 K": [2.6, 2.6, 2.7, 3.0], "900 K": [3.0, 3.0, 3.1, 3.2]}, "seebeck_mass_in_electron_masses": {"300 K": [1.6, 1.6, 2.1, 4.3], "600 K": [3.4, 3.4, 3.6, 4.7], "900 K": [4.3, 4.3, 4.4, 4.7]}, "highest_power_factor_over_relaxation_time_1e10_W_per_m_K2_s": {"300 K": 13, "600 K": 36, "900 K": 53}, "doping_at_that_power_factor_per_cm3": {"300 K": 1e+21, "600 K": 1e+21, "900 K": 1e+21}, "seebeck_coefficient_at_that_power_factor_microvolt_per_K": {"300 K": 115, "600 K": 197, "900 K": 246}, "gap_of_these_bands_eV": 2.98}, "ground_state": {"method": "r²SCAN", "program": "dft", "energy_above_hull_meV_per_atom": 0, "magnetic_order": "none"}, "notes_on_the_results": {"notes": ["The bands are r²SCAN's, corrected by a fit to HSE06's own levels at 50 k-points. Near the edges the fit misses a point that is left out of it by about 11 meV, on average.", "The bands have a gap of 2.98 eV, against a gap of 2.79 eV in r²SCAN with spin–orbit coupling.", "The sums count the calculated bands' states within 1.2 eV of the band edges, with BoltzTraP2's limit on the Fermi function's argument (fd._FD_XMAX) set to 60. For the second set, our script finds the mean squared velocity at each energy in bins of 0.005 meV, on up to eight randomly shifted k-meshes.", "BoltzTraP2 interpolated the bands from 203 k-points that symmetry leaves distinct, and misses further points near the edges by about 2 meV. The crystal's lattice planes lie up to 12.1 Å apart, so each k-point near a band edge was put on a line of 12 across the zone, at right angles to those planes. As a check, the sums were repeated with lines of half as many, and with a Fourier series that is smoother from one line to the next, each time with other random shifts. That changes the given tables of Seebeck coefficients and conductivities by 3% or less, with a coefficient's size taken as at least 86 μV/K and at most 500.", "The highest power factor is sought among the dopings of 10¹⁷ to 10²¹ per cm³ that give the coefficient the carriers' own sign, and leave the Fermi level within 0.5 eV of the gap. At 300, 600 and 900 K it is still rising at one of those limits."]}, "run_times": {"this_property": ["r²SCAN+SOC single point with band energies, 6 runs (16 atoms, 50 k-points): from 10 s (bands at 6 k-points) to 53 s (bands at 94 k-points) on 16 vCPUs (AMD EPYC), summing to 1.8 min.", "Gaussian-process model of a hybrid's correction to the bands, 4 runs: 1 to 2 s each on 4 vCPUs (AMD EPYC), summing to 5 s.", "HSE06+SOC single point with band energies, 6 runs (16 atoms, 32 k-points, light settings): from 75 s to 1.8 min (both of those: bands at 6 k-points) on 32 vCPUs (AMD EPYC), summing to 9.1 min.", "r²SCAN+SOC single point with band energies, 2 runs (16 atoms, 50 k-points): 32 s (bands at 64 k-points) and 33 s (bands at 65 k-points) on 16 vCPUs (Intel Xeon).", "BoltzTraP2, band interpolation and Boltzmann transport, 3 runs (16 atoms, 12 bands): from 11 s (203 irreducible k-points) to 17 s (134 irreducible k-points) on 4 vCPUs (AMD EPYC), summing to 42 s.", "Together these used 5.7 vCPU-hours."]}}